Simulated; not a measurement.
{"formula": "PbBiO2Cl", "space_group": "Cmcm", "property": "the gap in a hybrid made for molecules, with unscreened exchange at long range", "method": {"name": "a long-range corrected hybrid, starting from the crystal as relaxed in r²SCAN", "program": "dft", "settings": {"hybrid": "LC-wPBE"}, "run_in": "LC-ωPBE", "as_run": ["The DFT code calculated the crystal as relaxed in r²SCAN, with no atom moved, in LC-ωPBE, which has no exact exchange at short range and 100% at long range, on PBE."], "in_general": "CAM-B3LYP (Yanai et al., 2004) and LC-ωPBE (Vydrov and Scuseria, 2006) lack a crystal's screening. Spin–orbit coupling and zero-point motion are left out. Allowing for those, in our tests CAM-B3LYP's gaps were 1 to 3 eV too wide in semiconductors and main-group oxides, and LC-ωPBE's 4 to 5, reaching 5 and 7 with partly filled d shells. CAM-B3LYP was within about 1 eV in alkali halides and alkaline-earth fluorides. The DFT code gives the levels and the moments. Our own scripts find the band edges, taking levels between the k-mesh's points from a like hybrid of shorter range.", "caveats": ["Spin–orbit coupling, which is left out, may narrow this gap. In our tests on 266 insulators with bismuth, pooled over methods from PBE and r²SCAN to hybrids and G₀W₀, it took 0.45 eV off the gap in the median, and up to 1.7."]}, "notes": ["The DFT code calculated the crystal as relaxed in r²SCAN, with no atom moved, in LC-ωPBE, which has no exact exchange at short range and 100% at long range, on PBE."], "values": {"band_gap_by_LC-ωPBE_in_eV": 7.71}, "structure": {"cell": {"a": 5.649, "b": 12.501, "c": 5.592}, "sites": [["Pb", "4c", 0, 0.1064, 0.25], ["Bi", "4c", 0, 0.4118, 0.25], ["O", "8e", 0.2634, 0, 0], ["Cl", "4c", 0, 0.7549, 0.25]], "relaxed_in": "r²SCAN", "starting_structure": "a measured one from the Crystallography Open Database"}, "notes_on_the_results": {"notes": ["Band gap (LC-ωPBE): 7.71 eV, indirect, from a point near k = (0.11, 0, 0.13) to Γ. At their nearest, the two edges' k-points lie 0.19 Å⁻¹ apart. The least direct gap is 7.72 eV, at Γ. Spin–orbit coupling, which is left out, may narrow this gap. In our tests on 266 insulators with bismuth, pooled over methods from PBE and r²SCAN to hybrids and G₀W₀, it took 0.45 eV off the gap in the median, and up to 1.7. r²SCAN's own gap is 2.57 eV, from a point near k = (0.58, 0, 0.42) to Γ, and its least direct gap is 2.58 eV. Here k is in the reciprocal axes of the conventional cell."]}, "run_times": {"this_calculation": ["LC-ωPBE single point (10 atoms, 48 k-points): 67 s on 16 vCPUs (AMD EPYC).", "The DFT code, double-range-separated hybrid single point with band energies (10 atoms, 48 k-points, bands at 5 k-points): 62 s on 16 vCPUs (Intel Xeon).", "Together these used 34 vCPU-minutes."]}}